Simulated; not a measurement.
{"film": "Ti5Si3", "face": "Ti₅Si₃(0001)", "precursor": "Ti(CH3)Cl3", "co_reactants": ["SiH4"], "about": "A calculated cycle of thermal atomic layer deposition (ALD), in growth on one face of the film itself, so it says nothing of nucleation on another material. Its values are calculated, and use a measurement only where they say so. The precursor and the process may never have been tried, and volatility wasn't calculated. * marks an adsorbed species, (g) a gas and (s) a solid. Formulas show which atoms are joined, and no multiple bonds.", "caveat": "In rev-vdW-DF2's tests of this slab with Cl, CO and an adatom, a finer k-mesh than the energies' moved an energy of adsorption by up to 0.005 eV (0.2%), and more held layers by 0.08 eV (3.8%), where the percentages are of those energies' mean size. The moments lie in the slab's held underside, and the calculated crystal has none. They vary by a few μB a cell with the method and the k-mesh, at little cost in energy. r²SCAN+rVV10 would make the clean slab a stronger magnet, and 10 meV an atom lower than without spin, but that state isn't used.", "series": ["Thermal ALD on Ti₅Si₃(0001) with SiH4, in which the metal's precursor changes", "Thermal ALD on Ti₅Si₃(0001) from Ti(CH3)Cl3, in which the co-reactant changes", "Thermal ALD from Ti(CH3)Cl3 and SiH4, in which the film or its face changes"], "conditions": "Ti(CH3)Cl3 at 10 Pa for 2 s, then SiH4 at 100 Pa for 10 s, each followed by 5 s in vacuum.", "method": {"slab": "The slab was cut from the crystal at rev-vdW-DF2's lattice (a = 7.444, c = 5.105 Å), and is 7.7 Å thick, with its lowest 53% of atoms held and Si and Ti outermost. In rev-vdW-DF2 it had the lowest surface energy of 13 endings of 3 low-index faces that aren't polar, each in its smallest cell, at chemical potentials midway between those of the film's equilibria with its two neighbouring solids. It's a magnet in rev-vdW-DF2, with up to 0.3 μB on an atom, and the learned potentials that proposed its structures take no spin.", "dft": "Plane-wave PAW DFT in our DFT code. Each adsorbed fragment and each step was calculated alone on a slab about 11 to 14 Å wide. Learned potentials proposed poses and paths, and rev-vdW-DF2 gave the structures and the adsorbates' harmonic vibrations. r²SCAN+rVV10, optB88-vdW and RPBE are single points on those. optB88-vdW is close kin to rev-vdW-DF2, so their agreement shows little. RPBE has no dispersion, and can leave a molecule unbound on those structures, which acts as a false barrier to its landing, so its kinetics means little for bulky precursors. r²SCAN+rVV10 would make this slab a magnet, so for states with a moment it ran without spin, and rev-vdW-DF2's change with spin was added. ", "network": "The steps were listed by rule: the loss of each ligand, the scissions of small fragments, chosen transfers of H and of ligands, and the ways to volatile products. A step outside that list may be faster. A metal complex or silane that any of our cycles doses is taken only in the pose in which it lands, even where a step makes it on the face. Some have a form that is lower by 0.2 to about 2 eV, so such a step can be far too slow. No step here joins C* to C2*, which can matter. ", "rates": "Harmonic transition-state theory, on the adsorbates' own modes less a saddle's lowest, with those under 50 cm⁻¹ raised to that, and ideal gases with their full entropy. There's no tunnelling, and equivalent paths count once. Diffusion and a molecule's landing in its adsorbed state are assumed to have no barrier. An atom joins or leaves a solid, with no barrier, as a bare adatom. On a flat face a lone one usually lies well above the solid, so the last ligand may leave more easily at a real step or island. A metal atom can also do so with one of the face's O, as at a kink, and in a further run with one halogen. Either can give etching, which may or may not be real. Where DFT's layers of a compound film's own elements, or of Al or Zn, gather into islands, atoms also pass straight between those and the solids, which can speed etching as well as growth, though a step's values are a lone adatom's. Other atoms first have to leave theirs.", "simulation": "Our own mean-field rate equations, with 15 sites a nm² and nothing fitted to measurements, ran from the clean face for up to 100 cycles. Residues can go on building up for thousands, so even a growth that isn't marked as still changing may later fall, or stop. By-products never return, one with a metal, Si or B but no C or H leaves no faster than its vapour pressure in that functional allows (where it isn't also a reactant, and the calculated solids and 100 Pa of O2 can make it up; RPBE's is often many powers of ten above the others', and can give false etching), and the face keeps its structure. In a cycle, residues stay on top and block the face, and a solid that their chemical potentials favour is only noted. The precursor was also run by itself, on the steps that all its cycles on this face share, and once more with its metal's carbides, nitrides, oxides and phosphides free to grow and one atomic layer of the film within reach. Any carbon of its own can also become graphite, with no barrier, in a third such run, and in no other. In those three its own O, and its N except on a nitride, are crowded as its other fragments are. No other solid has a surface of its own, so the model can miss the growth of an oxide that ends a real window. The cycles ended sooner only where they repeated exactly, or were very slow to integrate. Any others are marked as still changing if their deposit varied by over 5% plus 0.005 atoms a nm² in the last 30, unless they swing. A swing's mean can depend on the time steps. The metal and each calculated compound of the film's two elements can grow, with no barrier to nucleation or to mixing, though a bare metal atom reaches a compound only through its pure solid, and one atomic layer of the earlier film can react in each cycle, or in the whole of a reactant's run by itself. Many windows rest on that depth. Si or B that nothing takes up stays adsorbed, so its dose limits itself by assumption. Bare foreign adatoms that are under 1e-20 a site name no solid, unless the face also holds islands of them, or bare carbon chains.", "crowding": "A fragment's binding weakens as in DFT's layers of it, or of one with the same two or more atoms other than H, and steeply beyond the densest, which a small cell can make too sharp for a large ligand. Any other, and NH3, is raised by the layer's spreading pressure times its van der Waals footprint, and if it's volatile by at most its binding. Any attraction in DFT's layers is left out, unless single atoms gather into islands. A gas with a calculated vapour pressure counts as volatile above 1e-4 Pa, a sharp switch that can itself start or stop the growth. Only this cycle's own layers lend their curves, so another cycle on this face may crowd the same fragment differently. A molecule that may lie on top of the layer takes almost no room, so one that evaporates slowly can pile up past a layer. A metal complex's saddle is raised as its reactants are, and any other by the mean of its two sides. There are no hydrogen bonds between unlike species, so NH3 and H2O are hindered too much. In 5678 of our rev-vdW-DF2 calculations of a fragment or a saddle in a layer of another, made after this rule was chosen, the mean rise was 0.52 eV, and 0.80 eV by this rule, whose mean error was 0.50 eV (77% of the rises' mean size). 40% of those layers were of O, CO, Cl or F, and 75% on pure metals. A full layer can jam, since a step's products need their whole size in it, which can give a false lack of growth. Growth can be very sensitive to those sizes: making one residue 7% smaller cut one cycle's a hundredfold, and giving fragments that differ only in H their own sizes, in place of one, moved some onsets by over 200 K, in several functionals alike. The model also assumes that H crowds only H, that bare metal atoms crowd only each other, that a co-reactant's own O, N, halogen, Si, B, Al or Zn species crowd only each other (but for O beside a halide or oxide precursor), and that all the rest crowd each other. In DFT's layers those groups do crowd each other. The assumption stands in for a real layer's defects and for reactions on top of it, so the groups' amounts can add up to more than a real face holds. One further run has a single group."}, "checks_against_measurements": ["This model missed our pass mark against published processes (70% of each outcome right, and temperatures within 50 K, better than guessing their median and 75% in order). So did an earlier version, whose cases guided its changes. It ran at its own doses, on flat faces, and is fitted to no case, but wasn't built blind to any. Growth counted, self-limited or not, at any temperature that the paper tried, unless one foreign solid stayed favoured. The figures are rev-vdW-DF2's. Its new cases are too few for a pass. Of 6 processes that grew the metal, it grew it in 3, but all of those are just old cases with one more dose. In 6 that grew an oxide or a nitride, it grew no metal, but nothing else either. For 7 precursors, its temperatures of decomposition were a mean 219 K from the published ones (42% of the absolute temperature; +162 K with its sign), or 120 K (23%; +40 K) if their carbon can become graphite, against 85 K for guessing their median. Many of the published ones are only upper bounds, and one is disputed. On the old cases, which are no test of the changes, it grew the metal in 19 of the 24 that did (RPBE in 4, and rev-vdW-DF2 in 2 if every adsorbate crowds every other), and wrongly in 3 of the 11 that didn't. It was off by 78 K (16%; +58 K) in 18 lowest reported temperatures of growth, against 47 K for guessing, and by 267 K (50%; +255 K) in 8 of decomposition, or 126 K (24%; +37 K) with graphite, against 86 K. Temperatures outside 50 to 650 °C count as those ends, and without graphite 9 of the 15 precursors didn't decompose below 650 °C. Most of the processes that grew the metal burn the ligands of Ru, Rh or Ir, and none confirms the model's growth from a chloride, or of a silicide or an aluminide.", "The model also missed our pass mark on published processes for Co, Cu, Ni, Pt, W and four nitrides, with no silicide or aluminide among them. They were listed beforehand, but the model was then changed after runs on closely related cycles, and a few weren't calculated. In rev-vdW-DF2 it grew the metal in 13 of 15 that did (7 if every adsorbate crowds every other, and 4 in RPBE), though two of those were only a Cu precursor's own decomposition. The count stayed at 13 until more of nitrogen's steps were added, which made it 14, but that came after these results had been seen, so the gain is no test. It grew the metal in just 2 of 12 more that had been set aside as poorer tests. It grew a conducting nitride in 2 of 10 that did, and only from 450 °C. Of 28 that gave an oxide, another nitride or nothing, it wrongly grew the conductor in 11 (4 with that crowding), and nothing in 14. With O₂ or O₃ as the only co-reactant, all 12 processes of Co, Cu, Ni and W really gave oxides, but it gave the metal in 7. It was off by a mean 122 K (23% of the absolute temperature; +89 K with its sign) in 11 lowest reported temperatures of growth, most of all on the nitrides, against 79 K for guessing their median. In 11 temperatures of decomposition, many only bounds and none on Cu or Ni, it was off by 264 K (51%; +264 K), or 135 K (26%; +84 K) with graphite, against 66 K. Those figures count as 650 °C the 2 that didn't grow below that, and the 7 that didn't decompose (1 with graphite).", "Against the tabulated enthalpies of 26 whole reactions of 12 precursors (halides, carbonyls and RuO₄), for each molecule of precursor, the mean absolute error was 1.57 eV (47% of the mean size) in rev-vdW-DF2, 1.59 (47%) in r²SCAN+rVV10, 1.94 (57%) in optB88-vdW and 1.76 (52%) in RPBE. Every one was too far uphill in every method, so the methods' spread doesn't show this error. VASP repeated three of them in all but RPBE, and was a further 0.05 to 0.36 eV uphill (2% to 13% of the error). In rev-vdW-DF2, 93 differences between them of over 0.3 eV (5.1 on average) were 15% off, and 95% had the right sign. So rev-vdW-DF2 missed our pass mark (0.5 eV and 15%). For 3 that burn two precursors' ligands, the mean absolute error was 5.53 eV (8.9% of the mean size) in rev-vdW-DF2, 4.46 (7.1%) in r²SCAN+rVV10, 5.67 (9.1%) in optB88-vdW and 4.88 (7.8%) in RPBE. So rev-vdW-DF2 missed our pass mark (the same).", "Against 15 barriers of small molecules on Ru, Rh, Ir and NiAl, derived from measurements (three are those of functionals that match molecular beams, one of them RPBE), the mean absolute error was 0.41 eV (46% of the mean size) in rev-vdW-DF2, 0.50 (55%) in r²SCAN+rVV10, 0.35 (39%) in optB88-vdW and 0.16 (18%) in RPBE. On average rev-vdW-DF2 put the 7 from the gas 0.56 eV (77%) too low, the 5 splittings on the surface 0.29 eV (31%) too low and the 3 recombinations 0.28 eV (22%) too high. In rev-vdW-DF2, 29 differences between them of over 0.2 eV (0.87 on average) were 58% off, and 86% had the right sign. So rev-vdW-DF2 missed our pass mark (0.2 eV and 25%, with differences under 50% off and 85% right in sign). RPBE met it. Trends between faces are barely tested. No measured case had a halogen, a precursor or a large ligand, or was on Mo or a silicide.", "Against 9 binding energies of H, O and small molecules on Ru, Rh and Ir, derived from measurements, the mean absolute error was 0.33 eV (29% of the mean size) in rev-vdW-DF2, 0.49 (43%) in r²SCAN+rVV10, 0.33 (29%) in optB88-vdW and 0.29 (25%) in RPBE. In rev-vdW-DF2, all of them were too strong. RPBE's error is mostly that of NH₃ and two alkanes, which it binds too weakly or not at all. In rev-vdW-DF2, 7 differences between them of over 0.2 eV (0.61 on average) were 25% off, and 100% had the right sign. So rev-vdW-DF2 missed our pass mark (0.2 eV and 25%, with differences under 50% off and 85% right in sign). Trends between faces are barely tested. No measured case had a halogen, a precursor or a large ligand, or was on Mo or a compound."], "this_network": {"fragments": 51, "steps": {"with a saddle": 69, "with no saddle on their lowest proposed path": 8, "with an estimated top": 3, "dropped, since a fragment of theirs falls apart by itself": 1}, "layers": 12}, "how_steps_are_given": "Each functional's list is the reaction energy and the barrier (electronic, in eV), and log10 of the rate constant per second at 200, 300 and 400 °C. All are for the bare face, and count from reactants that lie apart, so crowding changes them. A rate is the constant times each reactant's coverage, and a landing's is for one site at its dose's pressure. The bonds and the prefactor are rev-vdW-DF2's, and the prefactor goes with the electronic barrier at 300 °C. The lists of fastest steps rank only scissions, chosen transfers and desorption, and not additions or most other reverse steps, which may be faster.", "cycle": {"simulation": "rev-vdW-DF2's at 400 °C", "outcome": "no growth of Ti5Si3, with solid SiC favoured", "route": "A closed route for one unit of film, which doesn't run at any useful rate. It's pieced together from the commonest steps in any of that simulation's cycles, with a preference for taking up a co-reactant and for ordinary by-products.", "net": {"reaction": "5 Ti(CH3)Cl3(g) + 18 SiH4(g) → Ti5Si3(s) + 5/2 C2H4(g) + 15 SiH3Cl(g) + 16 H2(g)", "electronic energy, and free energy at 200, 300 and 400 °C with each gas at 1 bar, in eV": {"rev-vdW-DF2": [2.38, -3.58, -4.69, -5.84], "r²SCAN+rVV10": [3.28, -2.68, -3.79, -4.95], "optB88-vdW": [3.57, -2.39, -3.5, -4.65], "RPBE": [3.89, -2.06, -3.17, -4.33]}, "agreement": "The functionals agree on the sign at 300 °C, where they differ by up to 1.52 eV, or 40% of its mean size.", "by_other_methods": {"about": "Enthalpy at 298 K, partly from measurement. The gases and the solid's free atoms are in each method, in Gaussians, with rev-vdW-DF2's vibrations. The atoms condense by their elements' measured enthalpies of sublimation (CRC Handbook, 2000), and a compound forms from its elements in rev-vdW-DF2. It has no spin–orbit coupling, whose lowering of a heavy atom would put deposition further downhill. No rate or simulation uses it. Against the tabulated enthalpies of 12 reductions of gaseous halides and oxides by H₂, the mean absolute error was 0.46 eV (20% of the mean size) in ωB97M-V, 0.55 (23%) in ωB97M(2) and 0.35 (15%) in CCSD(T). So ωB97M-V missed our pass mark (0.5 eV and 15%). On the 26 reactions by which the slabs' methods were checked, the mean absolute error was 0.72 eV (21% of the mean size) in ωB97M-V, 0.85 (25%) in ωB97M(2) and 0.32 (9.4%) in CCSD(T). On the 3 that burn ligands, the mean absolute error was 1.68 eV (2.7% of the mean size) in ωB97M-V, 1.68 (2.7%) in ωB97M(2) and 0.32 (2.1%) in CCSD(T) (on the 1 that gave a value). No scored case had Rh or Ir.", "enthalpy_at_25_°C_eV": {"CCSD(T)": -0.14, "ωB97M-V": -2.23, "ωB97M(2)": -0.47}}}, "doses": [{"dose": "Ti(CH3)Cl3", "sum": "5 Ti(CH3)Cl3(g) + 18 Si* + 40 H* → Ti5Si3(s) + 5/2 C2H4(g) + 15 SiH3Cl(g)", "steps": [{"step": "Ti(CH3)Cl3(g) → Ti(CH3)Cl3*", "times": "5", "rev-vdW-DF2": [-2.87, 0.0, 3.8, 3.8, 3.7], "r²SCAN+rVV10": [-3.0, 0.0, 3.8, 3.8, 3.7], "optB88-vdW": [-2.83, 0.0, 3.8, 3.8, 3.7], "RPBE": [-1.39, 0.0, 3.8, 3.8, 3.7]}, {"step": "Ti(CH3)Cl3* → Ti(CH2)Cl3* + H*", "times": "5", "rev-vdW-DF2": [-1.27, 0.4, 9.8, 10.2, 10.5], "r²SCAN+rVV10": [-1.3, 0.48, 9.0, 9.5, 9.9], "optB88-vdW": [-1.22, 0.49, 8.9, 9.5, 9.9], "RPBE": [-0.76, 0.86, 4.9, 6.2, 7.1], "bonds_at_the_saddle": "C–H 1.56 Å", "log10_prefactor": 13.8}, {"step": "Ti(CH2)Cl3* → TiCl3* + CH2*", "times": "5", "rev-vdW-DF2": [-1.33, 0.14, 11.7, 12.0, 12.2], "r²SCAN+rVV10": [-1.39, 0.16, 11.5, 11.9, 12.1], "optB88-vdW": [-1.25, 0.11, 12.0, 12.3, 12.5], "RPBE": [-1.37, 0.0, 13.0, 13.1, 13.1], "bonds_at_the_saddle": "Ti–C 2.77 Å", "log10_prefactor": 13.3}, {"step": "TiCl3* → TiCl2* + Cl*", "times": "5", "rev-vdW-DF2": [-0.57, 0.37, 8.7, 9.4, 9.8], "r²SCAN+rVV10": [-0.56, 0.42, 8.2, 8.9, 9.5], "optB88-vdW": [-0.53, 0.37, 8.7, 9.4, 9.8], "RPBE": [-0.45, 0.43, 8.0, 8.8, 9.4], "bonds_at_the_saddle": "Ti–Cl 2.91 Å", "log10_prefactor": 12.6}, {"step": "TiCl2* → TiCl* + Cl*", "times": "5", "rev-vdW-DF2": [-0.51, 0.35, 9.0, 9.6, 10.1], "r²SCAN+rVV10": [-0.51, 0.39, 8.6, 9.3, 9.8], "optB88-vdW": [-0.47, 0.33, 9.1, 9.7, 10.2], "RPBE": [-0.37, 0.38, 8.7, 9.4, 9.8], "bonds_at_the_saddle": "Ti–Cl 2.83 Å", "log10_prefactor": 12.7}, {"step": "TiCl* → Ti* + Cl*", "times": "5", "rev-vdW-DF2": [-0.4, 0.46, 7.8, 8.6, 9.2], "r²SCAN+rVV10": [-0.39, 0.51, 7.3, 8.2, 8.9], "optB88-vdW": [-0.36, 0.46, 7.8, 8.6, 9.2], "RPBE": [-0.2, 0.54, 7.0, 8.0, 8.7], "bonds_at_the_saddle": "Ti–Cl 2.94 Å", "log10_prefactor": 12.7}, {"step": "2 CH2* → C2H4*", "times": "5/2", "rev-vdW-DF2": [0.51, 1.75, -7.0, -3.7, -1.3], "r²SCAN+rVV10": [0.52, 1.85, -8.0, -4.5, -2.1], "optB88-vdW": [0.42, 1.67, -6.2, -3.0, -0.8], "RPBE": [0.17, 1.54, -4.8, -1.8, 0.2], "bonds_at_the_saddle": "C–C 2.28 Å", "log10_prefactor": 11.7}, {"step": "C2H4* → C2H4(g)", "times": "5/2", "rev-vdW-DF2": [1.95, 1.95, -3.6, 0.0, 2.5], "r²SCAN+rVV10": [2.11, 2.11, -5.4, -1.5, 1.2], "optB88-vdW": [1.86, 1.86, -2.7, 0.7, 3.1], "RPBE": [1.07, 1.07, 5.8, 7.7, 9.1], "log10_prefactor": 17.1}, {"step": "Ti* → Ti(s)", "times": "5", "reaction_energy_eV": {"rev-vdW-DF2": 0.0, "r²SCAN+rVV10": -0.03, "optB88-vdW": -0.03, "RPBE": 0.03}}, {"step": "Ti(s) + Si* → TiSi(s)", "times": "5", "reaction_energy_eV": {"rev-vdW-DF2": -1.29, "r²SCAN+rVV10": -1.45, "optB88-vdW": -1.22, "RPBE": -1.39}}, {"step": "5/2 TiSi(s) → 1/2 Ti5Si3(s) + Si*", "times": "2", "reaction_energy_eV": {"rev-vdW-DF2": 0.51, "r²SCAN+rVV10": 0.6, "optB88-vdW": 0.47, "RPBE": 0.6}}, {"step": "Cl* + Si* → SiCl*", "times": "15", "rev-vdW-DF2": [1.47, 1.53, -2.9, -0.1, 1.9], "r²SCAN+rVV10": [1.6, 1.68, -4.5, -1.4, 0.8], "optB88-vdW": [1.46, 1.49, -2.5, 0.3, 2.2], "RPBE": [1.27, 1.33, -0.8, 1.6, 3.4], "bonds_at_the_saddle": "Si–Cl 2.59 Å", "log10_prefactor": 13.3}, {"step": "SiCl* + H* → SiHCl*", "times": "15", "rev-vdW-DF2": [0.52, 1.25, -0.7, 1.6, 3.2], "r²SCAN+rVV10": [0.53, 1.34, -1.6, 0.8, 2.6], "optB88-vdW": [0.5, 1.26, -0.9, 1.5, 3.1], "RPBE": [0.45, 1.24, -0.6, 1.7, 3.3], "bonds_at_the_saddle": "Si–H 2.17 Å", "log10_prefactor": 12.6}, {"step": "SiHCl* + H* → SiH2Cl*", "times": "15", "rev-vdW-DF2": [0.84, 1.22, 0.3, 2.6, 4.2], "r²SCAN+rVV10": [0.84, 1.37, -1.3, 1.3, 3.1], "optB88-vdW": [0.83, 1.2, 0.5, 2.8, 4.3], "RPBE": [0.76, 1.27, -0.2, 2.2, 3.8], "bonds_at_the_saddle": "Si–H 2.04 Å", "log10_prefactor": 13.3}, {"step": "SiH2Cl* + H* → SiH3Cl*, with no saddle by assumption", "times": "15", "note": "Many starts of SiH3Cl* fell apart as they relaxed on the learned potential PET-MAD, so the simulation lets it split and rejoin with no saddle, beside any path that has one. DFT didn't test that.", "reaction_energy_eV": {"rev-vdW-DF2": 1.08, "r²SCAN+rVV10": 1.15, "optB88-vdW": 1.05, "RPBE": 0.99}}, {"step": "SiH3Cl* → SiH3Cl(g)", "times": "15", "rev-vdW-DF2": [2.65, 2.65, -10.9, -6.1, -2.8], "r²SCAN+rVV10": [2.79, 2.79, -12.5, -7.4, -3.8], "optB88-vdW": [2.54, 2.54, -9.8, -5.2, -2.0], "RPBE": [1.71, 1.71, -0.9, 2.2, 4.3], "log10_prefactor": 17.2}]}, {"dose": "SiH4", "sum": "18 SiH4(g) → 16 H2(g) + 18 Si* + 40 H*", "steps": [{"step": "SiH4(g) → SiH4*", "times": "18", "rev-vdW-DF2": [-2.4, 0.0, 5.2, 5.1, 5.1], "r²SCAN+rVV10": [-2.57, 0.0, 5.2, 5.1, 5.1], "optB88-vdW": [-2.27, 0.0, 5.2, 5.1, 5.1], "RPBE": [-1.66, 0.0, 5.2, 5.1, 5.1]}, {"step": "SiH4* → SiH3* + H*, with no saddle by assumption", "times": "18", "note": "Many starts of SiH4* fell apart as they relaxed on the learned potential PET-MAD, so the simulation lets it split and rejoin with no saddle, beside any path that has one. DFT didn't test that.", "reaction_energy_eV": {"rev-vdW-DF2": -1.04, "r²SCAN+rVV10": -1.08, "optB88-vdW": -1.04, "RPBE": -0.99}}, {"step": "SiH3* → SiH2* + H*", "times": "18", "rev-vdW-DF2": [-0.64, 0.56, 7.4, 8.4, 9.1], "r²SCAN+rVV10": [-0.66, 0.68, 6.1, 7.3, 8.2], "optB88-vdW": [-0.6, 0.59, 7.2, 8.2, 8.9], "RPBE": [-0.5, 0.75, 5.5, 6.8, 7.7], "bonds_at_the_saddle": "Si–H 2.02 Å", "log10_prefactor": 13.4}, {"step": "SiH2* → SiH* + H*", "times": "18", "rev-vdW-DF2": [-0.86, 0.38, 9.8, 10.5, 10.9], "r²SCAN+rVV10": [-0.9, 0.35, 10.1, 10.7, 11.1], "optB88-vdW": [-0.84, 0.41, 9.5, 10.2, 10.7], "RPBE": [-0.8, 0.33, 10.3, 10.9, 11.3], "bonds_at_the_saddle": "Si–H 2.12 Å", "log10_prefactor": 13.8}, {"step": "SiH* → Si* + H*", "times": "18", "rev-vdW-DF2": [-0.9, 0.25, 10.6, 11.0, 11.3], "r²SCAN+rVV10": [-0.99, 0.23, 10.7, 11.1, 11.4], "optB88-vdW": [-0.88, 0.27, 10.3, 10.7, 11.1], "RPBE": [-0.83, 0.26, 10.5, 10.9, 11.2], "bonds_at_the_saddle": "Si–H 2.11 Å", "log10_prefactor": 13.2}, {"step": "2 H* → H2*", "times": "16", "rev-vdW-DF2": [2.3, 2.41, -12.1, -7.6, -4.4], "r²SCAN+rVV10": [2.49, 2.59, -14.1, -9.2, -5.8], "optB88-vdW": [2.28, 2.4, -12.1, -7.5, -4.4], "RPBE": [2.16, 2.29, -10.9, -6.5, -3.5], "bonds_at_the_saddle": "H–H 0.84 Å", "log10_prefactor": 13.6}, {"step": "H2* → H2(g)", "times": "16", "rev-vdW-DF2": [0.38, 0.38, 10.9, 11.4, 11.8], "r²SCAN+rVV10": [0.42, 0.42, 10.5, 11.1, 11.5], "optB88-vdW": [0.36, 0.36, 11.2, 11.7, 12.0], "RPBE": [0.17, 0.17, 13.0, 13.1, 13.1], "log10_prefactor": 14.8}]}]}, "competing_reactions": {"fastest_steps_of_each_reactant_and_ligand": {"Ti(CH3)Cl3*": [{"step": "Ti(CH3)Cl3* → Ti(CH3)Cl2* + Cl*, with no saddle by assumption", "note": "Many starts of Ti(CH3)Cl3* fell apart as they relaxed on the learned potential PET-MAD, so the simulation lets it split and rejoin with no saddle, beside any path that has one. DFT didn't test that.", "reaction_energy_eV": {"rev-vdW-DF2": -1.91, "r²SCAN+rVV10": -1.98, "optB88-vdW": -1.83, "RPBE": -1.64}}, {"step": "Ti(CH3)Cl3* → TiCl3* + CH3*", "rev-vdW-DF2": [-1.97, 0.21, 11.5, 11.8, 12.0], "r²SCAN+rVV10": [-2.03, 0.27, 10.9, 11.3, 11.6], "optB88-vdW": [-1.88, 0.24, 11.2, 11.6, 11.8], "RPBE": [-1.68, 0.58, 7.6, 8.6, 9.3], "bonds_at_the_saddle": "Ti–C 2.82 Å", "log10_prefactor": 13.7}, {"step": "Ti(CH3)Cl3* → Ti(CH3)Cl2* + Cl*", "rev-vdW-DF2": [-1.91, 0.13, 11.5, 11.7, 11.9], "r²SCAN+rVV10": [-1.98, 0.13, 11.4, 11.7, 11.8], "optB88-vdW": [-1.83, 0.13, 11.5, 11.7, 11.9], "RPBE": [-1.64, 0.17, 11.1, 11.4, 11.6], "bonds_at_the_saddle": "Ti–Cl 2.68 Å", "log10_prefactor": 12.8}, {"step": "Ti(CH3)Cl3* → Ti(CH3)Cl3(g)", "rev-vdW-DF2": [2.87, 2.87, -11.3, -6.2, -2.6], "r²SCAN+rVV10": [3.0, 3.0, -12.7, -7.4, -3.6], "optB88-vdW": [2.83, 2.83, -10.8, -5.8, -2.3], "RPBE": [1.39, 1.39, 4.5, 6.9, 8.5], "log10_prefactor": 19.1}], "SiH4*": [{"step": "SiH4* → SiH3* + H*, with no saddle by assumption", "values": "as above"}, {"step": "SiH4* → SiH3* + H*", "rev-vdW-DF2": [-1.04, 0.42, 9.0, 9.7, 10.3], "r²SCAN+rVV10": [-1.08, 0.48, 8.3, 9.2, 9.8], "optB88-vdW": [-1.04, 0.43, 8.9, 9.6, 10.2], "RPBE": [-0.99, 0.48, 8.4, 9.2, 9.8], "bonds_at_the_saddle": "Si–H 2.81 Å", "log10_prefactor": 13.4}, {"step": "SiH4* → SiH4(g)", "rev-vdW-DF2": [2.4, 2.4, -8.9, -4.5, -1.4], "r²SCAN+rVV10": [2.57, 2.57, -10.7, -6.0, -2.7], "optB88-vdW": [2.27, 2.27, -7.5, -3.3, -0.4], "RPBE": [1.66, 1.66, -0.9, 2.1, 4.2], "log10_prefactor": 16.6}], "CH3*": [{"step": "CH3* → CH2* + H*", "rev-vdW-DF2": [-0.64, 1.09, 3.4, 5.2, 6.5], "r²SCAN+rVV10": [-0.66, 1.12, 3.1, 4.9, 6.2], "optB88-vdW": [-0.59, 1.14, 2.8, 4.7, 6.1], "RPBE": [-0.45, 1.13, 2.9, 4.8, 6.1], "bonds_at_the_saddle": "C–H 1.54 Å", "log10_prefactor": 14.8}, {"step": "CH3* → CH3(g)", "rev-vdW-DF2": [3.22, 3.22, -16.3, -10.5, -6.4], "r²SCAN+rVV10": [3.15, 3.15, -15.5, -9.9, -5.9], "optB88-vdW": [3.12, 3.12, -15.3, -9.7, -5.7], "RPBE": [2.5, 2.5, -8.7, -4.2, -1.1], "log10_prefactor": 17.8}]}, "the_precursor_alone": {"about": "One dose and purge of the precursor on the clean face at 400 °C, in rev-vdW-DF2's simulation.", "gases_given_off_less_taken_up_per_nm2": {"Ti(CH3)Cl3(g)": -32, "TiCl3(g)": 21, "CH3(g)": 16, "H2(g)": 14, "TiCl4(g)": 8.2, "C2H2(g)": 0.33, "C2H4(g)": 0.21}, "left_on_each_nm2": {"C2H2*": 6.5, "Ti*": 2.7, "H*": 2.2, "C*": 0.73, "C2*": 0.14}, "doubt": "For its gases to leave at 400 °C, the model's crowding has to weaken their binding: TiCl3's by at least 1.8 eV and C2H2's by at least 1.9 eV. On a real face they may stay, or react in another way.", "one_of_its_routes": "Ti(CH3)Cl3(g) → TiCl3(g) + CH3(g)", "steps": [{"step": "Ti(CH3)Cl3(g) → Ti(CH3)Cl3*", "values": "as above"}, {"step": "Ti(CH3)Cl3* → TiCl3* + CH3*", "values": "as above"}, {"step": "TiCl3* → TiCl3(g)", "rev-vdW-DF2": [4.34, 4.34, -27.5, -19.6, -14.1], "r²SCAN+rVV10": [4.35, 4.35, -27.6, -19.7, -14.2], "optB88-vdW": [4.25, 4.25, -26.5, -18.8, -13.4], "RPBE": [2.93, 2.93, -12.5, -7.3, -3.6], "log10_prefactor": 18.5}, {"step": "CH3* → CH3(g)", "values": "as above"}]}, "by_thermodynamics": {"about": "Each reactant's most favourable overall reaction by itself or with the film, whatever its rate, among the calculated solids and this network's gases, by rev-vdW-DF2's free energy at 300 °C.", "Ti(CH3)Cl3": {"reaction": "12/5 Ti5Si3(s) + Ti(CH3)Cl3(g) → 9/5 Ti5Si4(s) + 3/2 TiCl2(s) + 3/2 TiH2(s) + TiC(s)", "electronic energy, and free energy at 200, 300 and 400 °C with each gas at 1 bar, in eV": {"rev-vdW-DF2": [-3.57, -2.24, -1.94, -1.65], "r²SCAN+rVV10": [-3.65, -2.32, -2.02, -1.72], "optB88-vdW": [-3.82, -2.49, -2.19, -1.9], "RPBE": [-0.8, 0.52, 0.82, 1.12]}, "agreement": "The functionals disagree on the sign at 300 °C, where they differ by up to 3.01 eV, or 173% of its mean size."}, "SiH4": {"reaction": "13/5 Ti5Si3(s) + SiH4(g) → 11/5 Ti5Si4(s) + 2 TiH2(s)", "electronic energy, and free energy at 200, 300 and 400 °C with each gas at 1 bar, in eV": {"rev-vdW-DF2": [-3.05, -1.99, -1.78, -1.58], "r²SCAN+rVV10": [-3.14, -2.07, -1.87, -1.66], "optB88-vdW": [-3.02, -1.95, -1.75, -1.54], "RPBE": [-1.92, -0.85, -0.65, -0.44]}, "agreement": "The functionals agree on the sign at 300 °C, where they differ by up to 1.22 eV, or 81% of its mean size."}}, "decomposition_in_the_gas": {"method": "Single points in Gaussian bases in our DFT code, on PBE0-D3(BJ) structures, for the single steps that a search with the learned potential OrbMol-v2 found likeliest. Saddles have transition-state theory's rates, and bonds that break without one a ceiling, from rejoining at every collision. The rates are for 10 Pa of the vapour in 100 Pa of N2, and are forward ones alone, so less is lost where the products rejoin. Surfaces, chains and routes of several steps aren't counted, and can be far faster. Against 5 measured rates of silanes' and aluminium alkyls' eliminations at high pressure, the rates were off by a mean factor of 18.1 in ωB97M-V, 19.8 in PBE0-D3(BJ) and 86.0 in r²SCAN-D4. As free-energy barriers, in ωB97M-V, 8 differences between them of over 0.2 eV (0.68 on average) were 29% off, and 100% had the right sign. So ωB97M-V missed our pass mark (tenfold, with differences under 50% off and 85% right in sign). No transition metal's rate was checked, nor the slowing at low pressure. These rates aren't in the simulation.", "Ti(CH3)Cl3": {"fastest_at_400_°C": "Ti(CH3)Cl3 → TiCl3 + CH3", "log10 of a ceiling on the calculated channels' forward rate per second at 200, 300 and 400 °C": {"ωB97M-V": [-5.4, -1.9, 0.3], "PBE0-D3(BJ)": [-5.9, -2.3, 0.0], "r²SCAN-D4": [-7.2, -3.2, -0.7], "ωB97M(2)": [-7.0, -3.1, -0.6], "CCSD(T)": [-7.2, -3.2, -0.7]}}, "SiH4": {"fastest_at_400_°C": "SiH4 → SiH2 + H2", "doubts": ["This molecule is one of the check's. At 837 °C and high pressure, ωB97M-V's rate for single molecules is 7.4 times too slow."], "log10 of the calculated channels' forward rate per second at 200, 300 and 400 °C": {"ωB97M-V": [-13.9, -9.4, -6.3], "PBE0-D3(BJ)": [-14.8, -10.2, -6.9], "r²SCAN-D4": [-15.2, -10.5, -7.2], "ωB97M(2)": [-14.9, -10.2, -7.0], "CCSD(T)": [-14.4, -9.8, -6.7]}}}}, "simulated_growth": {"about": "Simulated every 25 °C. Growth is the metal's atoms a nm² in the last cycle, and counts from 0.15. It's unlimited, as in chemical vapour deposition, if it's over 30 or if a dose of the precursor by itself still deposits over a quarter as much after 200 to 1,900 s of it, on the shared steps, which lack any traps or routes that this cycle's add. That deposit may then still be changing, by tenfold or more. What one reactant deposits otherwise is named at about that share, and etching is a net loss of the metal. Such rates assume an endless supply of gas. Self-limited growth needn't be saturated, since the cycle may clear the residues that stop a reactant by itself. A window is where growth is self-limited, the metal's share of the deposit is within 9 at.% of the film's, the precursor doesn't go on depositing with its residues, and no foreign solid is named. One is named only if it's favoured at the end of every dose (in unlimited growth, of the precursor's), among the elements and the incomplete set of compounds, nearly all binary, that were calculated. The face also has to hold over one atom a nm² of each of its foreign elements, even if only in whole ligands, so a solid may be favoured within a window too. Of several, the one that gains most for each of its atoms is named, though another may be more stable. Wherever growth passed those tests as self-limited, up to five cycles were also run with the precursor's dose 100 times as long, and likewise with that of any co-reactant with Al or Zn. The precursor's part of a deposit is its metal, and that co-reactant's is all the rest. Unless that part was then under 4.5 atoms a nm², or under 7.5 times the usual growth, whole runs followed with the dose 10 and 100 times as long, and one that swings gives its mean. A rise from one length to the next is steep if each usual dose's length adds over 0.15 atoms a nm², and over a quarter of the usual growth. Growth doesn't count as self-limited where that part passes 45 atoms a nm² (80 for the precursor on a metal, with a co-reactant of Si or B, or with one of Al or Zn where the precursor alone deposits under 0.15) with or after a steep rise, even if it then levels off. Where the hundredfold dose gave under 45, but over 13.5 and over 22.5 times the usual growth, a dose 1,000 times as long was run too, which counts only if its own rise is steep. All those runs start from the clean face, which a longer dose can poison sooner, so a rise can be missed. The amounts are given up to 400 °C, and not for the further runs. All four functionals put every checked deposition from a halide, a carbonyl or RuO4 too far uphill, by about half of its enthalpy's mean size, so a lack of growth, or etching, may be false even where they agree.", "doubt": "Any metal from the precursor by itself grows at this compound face's rates, though it would soon cover the face, so such growth may be false. The precursor's carbon has no sink in the model's main runs, so any that stays shuts the face, and limits the growth by assumption. A lack of deposition by the precursor alone, or a window's upper end, is therefore no sign that it's stable. In the other limit, if its carbon can also become graphite with no barrier, which may be too easy, the precursor alone first goes on depositing at 425 °C in rev-vdW-DF2. Only bare C atoms and chains become graphite, so any other fragments can jam the face, and delay that by over 100 K. TiCl3 leaves as fast as its vapour pressure in the model allows at 200 °C in r²SCAN+rVV10. That rate is an upper bound, and the pressure can be several powers of ten off, so any etching, onset or end of growth there is unsure. Near or below the simulated amounts of C*, DFT's layers rebuild the face or react, so their saturation is unsure, and a real face may go on reacting.", "rev-vdW-DF2": {"outcomes": {"50 to 150 °C": "no growth of Ti5Si3, with solid TiC favoured", "175 to 200 °C": "no growth of Ti5Si3, with solid C favoured", "225 to 500 °C": "no growth of Ti5Si3, with solid SiC favoured", "525 to 650 °C": "no growth of Ti5Si3, with solid SiC favoured; the precursor by itself deposits more if its residues can form Ti2C"}, "°C": [100, 150, 200, 250, 300, 350, 400], "Ti in a cycle": [0, 0.0066, 0, 0, 0, 0, 0], "Si in a cycle": [0, 0, 0, 0, 0, 0, 0], "Ti from the precursor alone, with no sink for its carbon": [0, 0, 0, 0, 0, 0, 0], "Ti from the precursor alone, if its residues can form solids, and its carbon graphite, with no barrier": [0, 0, 0, 0, 0, 0, 0.073], "still_changing_in_the_last_cycle": "175 °C", "C left in broken ligands by its first dose": [2.2, 2.2, 8.7, 9.1, 9.7, 14], "at_400_°C_where_the_cycles_give_no_growth": {"left_on_each_nm2": {"C*": 6.6, "C2*": 1.2}, "most_limiting_step": "The face is still slowly filling with C, of which the doses remove less than they bring."}}, "r²SCAN+rVV10": {"outcomes": {"50 to 200 °C": "no growth of Ti5Si3, with solid TiC favoured", "225 °C": "no growth of Ti5Si3, with solid C favoured", "250 to 475 °C": "no growth of Ti5Si3, with solid SiC favoured", "500 to 525 °C": "no growth of Ti5Si3, with solid SiC favoured; the precursor by itself deposits more if its residues can form TiC", "550 °C": "no growth of Ti5Si3, with solid SiC favoured; the precursor by itself deposits more if its residues can form Ti8C5", "575 to 625 °C": "no growth of Ti5Si3, with solid SiC favoured; the precursor by itself deposits more if its residues can form Ti2C", "650 °C": "no growth of Ti5Si3, with solid SiC favoured; the precursor by itself deposits more if its residues can form Ti8C5"}, "°C": [100, 150, 200, 250, 300, 350, 400], "Ti in a cycle": [0, 0, 0, 0, 0, 0, 0], "Si in a cycle": [0, 0, 0.011, 0, 0, 0, 0], "Ti from the precursor alone, with no sink for its carbon": [0, 0, 0, 0, 0, 0, 0], "Ti from the precursor alone, if its residues can form solids, and its carbon graphite, with no barrier": [0, 0, 0, 0, 0, 0, 0.0063], "still_changing_in_the_last_cycle": "200 to 225 °C", "C left in broken ligands by its first dose": [2.2, 2.2, 2.3, 6.1, 9.0, 9.2, 9.8], "at_400_°C_where_the_cycles_give_no_growth": {"most_limiting_step": "None was confirmed. Making C2H2* → C2H2(g) ten times faster both ways raises the growth a few cycles later from 6.7e-05 to 0.0023, the most of 35 tried that pile up no residue, but that gain fades. Over the last 20 of 200 more cycles the mean growth is 1.3e-05 with that haste, and 3.8e-08 without. No other step was followed so long."}}, "optB88-vdW": {"outcomes": {"50 to 175 °C": "no growth of Ti5Si3, with solid TiC favoured", "200 to 350 °C": "no growth of Ti5Si3, with solid SiC favoured", "375 to 400 °C": "no growth of Ti5Si3, with solid SiC favoured; the precursor by itself deposits more if its residues can form Ti2C", "425 to 650 °C": "no growth of Ti5Si3, with solid SiC favoured; the precursor by itself deposits more if its residues can form Ti8C5"}, "°C": [100, 150, 200, 250, 300, 350, 400], "Ti in a cycle": [0, 0.0087, 0, 0, 0, 0.045, 0], "Si in a cycle": [0, 0.0055, 0.058, 0, 0, 0.09, 0], "Ti from the precursor alone, with no sink for its carbon": [0, 0, 0, 0, 0, 0, 0.015], "the same if its residues can form solids": [0, 0, 0, 0, 0, 0, 0.95], "Ti from the precursor alone, if its residues can form solids, and its carbon graphite, with no barrier": [0, 0, 0, 0, 0, 0, 0.93], "still_changing_in_the_last_cycle": "125 to 150, 200 and 350 °C", "earlier_cycles_that_did_grow_where_the_last_doesn't,_if_ten_or_more": {"375 °C": 24}, "C left in broken ligands by its first dose": [2.2, 2.2, 9.2, 9.1, 9.8, 13], "at_400_°C_where_the_cycles_give_no_growth": {"left_on_each_nm2": {"C*": 6.8, "C2*": 0.14}, "most_limiting_step": "The face is still slowly filling with C, of which the doses remove less than they bring."}}, "RPBE": {"outcomes": {"50 to 75 °C": "no growth of Ti5Si3", "100 to 125 °C": "no growth of Ti5Si3, with solid TiH2 favoured", "150 °C": "no growth of Ti5Si3", "225 °C": "self-limited growth; a dose converts or removes nearly all of the main solid within reach, so the amounts may depend on that assumed depth", "250 to 275 °C": "self-limited growth, off the film's composition", "300 °C": "no growth of Ti5Si3, with solid SiC favoured", "325 °C": "no growth of Ti5Si3, with solid SiC favoured; the precursor by itself deposits more if its residues can form Ti2C", "350 to 375 °C": "no growth of Ti5Si3, with solid SiC favoured; the precursor by itself deposits more if its residues can form Ti8C5", "400 °C": "no growth of Ti5Si3, with solid SiC favoured; the precursor by itself deposits more if its residues can form TiC", "425 to 650 °C": "no growth of Ti5Si3, with solid SiC favoured"}, "°C": [100, 150, 200, 250, 300, 350, 400], "Ti in a cycle": [0, 0.07, 1.3, 0.98, 0, 0, 0], "Si in a cycle": [0, 0.051, 0.85, 1.9, 0, 0, 0], "Ti from the precursor alone, with no sink for its carbon": [0, 0, 0, 0, 0.03, 0, 0], "the same if its residues can form solids": [0, 0, 0, 0, 0.038, 2.4, 7.6], "Ti from the precursor alone, if its residues can form solids, and its carbon graphite, with no barrier": [0, 0, 0, 0, 0.038, 2.4, 7.6], "atoms a nm² in a cycle with longer doses of Ti(CH3)Cl3": {"250 °C": {"times as long": [1, 10, 100], "Ti": [0.98, 3.0, 8.1], "Si": [1.9, 3.8, 8.0]}, "275 °C, where a longer dose's amounts are still changing": {"times as long": [1, 10, 100], "Ti": [0.72, 0.24, 0], "Si": [1.4, 0.48, 0]}}, "still_changing_in_the_last_cycle": "275 °C", "earlier_cycles_that_did_grow_where_the_last_doesn't,_if_ten_or_more": {"300 °C": 12}, "C left in broken ligands by its first dose": [2.2, 2.4, 5.1, 7.8, 4.4], "at_150_°C_where_the_cycles_give_no_growth": {"left_on_each_nm2": {"CH2*": 8.7, "SiH4*": 4.8, "H*": 4.7, "TiCl3*": 0.14}, "most_limiting_step": "CH3* → CH3(g), in the dose and purge of Ti(CH3)Cl3. Its barrier on the bare face is 2.50 eV. Made ten times faster both ways, it raises the growth a few cycles later from 0.069 to 0.11, the most of 7 tried that pile up no residue. Over the last 20 of 200 more cycles the mean growth is 0.097 with that haste, and 0.062 without."}}, "rev-vdW-DF2, if every adsorbate crowds every other": {"50 to 250 °C": "no growth of Ti5Si3, with solid TiC favoured", "275 to 400 °C": "unlimited growth, off the film's composition, with solid TiC favoured", "425 to 475 °C": "unlimited growth, off the film's composition, with solid TiC favoured; a dose converts or removes nearly all of the main solid within reach, so the amounts may depend on that assumed depth; the precursor by itself deposits more if its residues can form Ti2C", "500 to 575 °C": "unlimited growth, off the film's composition, with solid TiC favoured; the precursor by itself deposits more if its residues can form Ti2C", "600 to 650 °C": "no growth of Ti5Si3, with solid SiC favoured; the precursor by itself deposits more if its residues can form Ti2C"}, "rev-vdW-DF2, if a metal atom can join or leave the film with one halogen, as at a kink": {"50 to 150 °C": "no growth of Ti5Si3, with solid TiC favoured", "175 to 200 °C": "no growth of Ti5Si3, with solid C favoured", "225 to 500 °C": "no growth of Ti5Si3, with solid SiC favoured", "525 to 650 °C": "no growth of Ti5Si3, with solid SiC favoured; the precursor by itself deposits more if its residues can form Ti2C"}}, "one_simulated_cycle": {"about": "Cycle 100 of rev-vdW-DF2's simulation at 400 °C, on each nm². Only the largest amounts are given.", "doses": [{"dose": "Ti(CH3)Cl3", "gases_given_off_less_taken_up": {"Ti(CH3)Cl3(g)": -0.06, "TiCl3(g)": 0.06, "H2(g)": 0.054, "C2H2(g)": 0.028}, "left_after_its_purge": {"Si*": 17, "C*": 6.6, "H*": 2.1, "C2*": 1.2}, "change_in_solids": {}}, {"dose": "SiH4", "gases_given_off_less_taken_up": {"H2(g)": 0.0073}, "left_after_its_purge": {"Si*": 17, "C*": 6.6, "H*": 2.1, "C2*": 1.2}, "change_in_solids": {}}]}, "simulated_window_up_to_400_°C": {"rev-vdW-DF2": "none", "r²SCAN+rVV10": "none", "optB88-vdW": "none", "RPBE": "175 to 225 °C", "agreement": "The functionals disagree on whether there is one.", "rev-vdW-DF2, if every adsorbate crowds every other": "none", "rev-vdW-DF2, if a metal atom can join or leave the film with one halogen, as at a kink": "none", "what the precursor's own deposition leaves of each window if its carbon can also become graphite with no barrier": {"RPBE": "175 to 225 °C"}, "self-limited growth, without the window's other conditions": {"rev-vdW-DF2": "none", "r²SCAN+rVV10": "none", "optB88-vdW": "none", "RPBE": "175 to 275 °C"}}}